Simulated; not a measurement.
{"formula": "Y2RhZn6", "space_group": "P-3m1", "property": "relaxed structure and formation energy", "method": {"name": "r²SCAN", "program": "dft", "known_error": "On alloys and other crystals with few anions or none in our tests, it missed measured formation enthalpies by 0.05 eV per atom and volumes by 1.5% on average. Its competing phases and elements may have used any of our builds. Put on one zero, their energies agreed within 0.13 meV per atom in nine of ten, but about one magnetic run in fifty ended in another state."}, "notes": ["A learned potential took the relaxation's first steps, and DFT finished it. No distortion of lower symmetry was looked for, except any that an order of spins or orbitals brings, so the crystal may be unstable against one.", "The hull is built from a list of measured and predicted phases of these elements, in the same method. Most of those were relaxed by a learned potential and then loosely by DFT, which in a few left the potential's cell as it was.", "In our tests the cohesive energies of 22 transition metals missed by 0.4 eV per atom on average, and a compound carries its elements' errors in proportion.", "The states at the Fermi level are averaged over about 0.1 eV.", "The formation energy is relative to hcp Y (ferromagnetic in r²SCAN, unlike the real metal; the moments lower that metal by about 40 meV per Y atom), fcc Rh and hcp Zn.", "Our list of phases has no other structure of this formula, so none was compared."], "values": {"formation_energy_eV_per_atom": -0.44, "energy_above_hull_meV_per_atom": 57, "cohesive_energy_eV_per_atom": 2.94, "band_gap_eV": 0.0, "states_at_fermi_level_per_eV_per_atom": 0.57, "unenhanced_sommerfeld_coefficient_mJ_per_K2_per_mol_of_atoms": 1.35, "density_g_per_cm3": 7.14, "volume_Å3_per_atom": 17.38, "magnetic_order": "none", "dimensions_of_bonding": 3, "is_polar": false, "nearest_neighbours_Å": {"Rh–Zn": 2.57, "Y–Zn": 3.0}, "neighbours": {"Y": "12 Zn (6 at 3.00, 3 at 3.16 and 3 at 3.36 Å), 3 Rh at 3.34 Å and 3 Y at 3.65 Å", "Rh": "6 Zn at 2.57 Å and 6 Y at 3.34 Å [icosahedron]", "Zn": "1 Rh at 2.57 Å, 6 Zn (2 at 2.57, 2 at 2.64 and 2 at 2.96 Å) and 4 Y (2 at 3.00, 1 at 3.16 and 1 at 3.36 Å)"}, "lowest_mixture_of_other_formulas": [{"formula": "YRhZn4", "space_group": "F-43m", "share_of_atoms": 0.667, "formation_energy_eV_per_atom": -0.519, "structure_is_from": "Alexandria"}, {"formula": "YZn2", "space_group": "Imma", "share_of_atoms": 0.333, "formation_energy_eV_per_atom": -0.453, "structure_is_by_analogy": true}], "energy_above_that_mixture_meV_per_atom": 57}, "structure": {"cell": {"a": 5.599, "c": 5.761}, "sites": [["Y", "2d", "1/3", "2/3", 0.1473], ["Rh", "1a", 0, 0, 0], ["Zn", "6i", 0.176, 0.824, 0.6673]], "relaxed_in": "r²SCAN", "before_relaxation": {"source": "a calculated one from the Alexandria database", "space_group": "P-3m1", "cell": {"a": 5.699, "c": 5.74}, "sites": [["Y", "2d", "1/3", "2/3", 0.151], ["Rh", "1a", 0, 0, 0], ["Zn", "6i", 0.1768, 0.8232, 0.6693]]}}, "notes_on_the_results": {"notes": ["No lower state came from starting with parallel spins."]}, "run_times": {"relaxation_and_ground_state": ["The learned potential PET-MAD, first guess at the structure, which DFT may not use (9 atoms): 12 s on 4 vCPUs (AMD EPYC).", "r²SCAN single point, 5 runs (9 atoms): from 7 s (4×4×4 k-mesh, spin-polarised) to 19 s (288 k-points, spin-polarised, light settings) on 4 vCPUs (AMD EPYC), summing to 64 s.", "r²SCAN relaxation (9 atoms, 336 k-points, 6 steps): 7 s on 16 vCPUs (AMD EPYC).", "r²SCAN single point with band energies (9 atoms, 336 k-points, bands at 162 k-points): 7 s on 16 vCPUs (AMD EPYC).", "Together these used 8.8 vCPU-minutes."]}}